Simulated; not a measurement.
{"step": "Ga–Cl + H₂O → Ga–OH + HCl", "site": "a dangling bond on Ga, backed by three N", "place": "0.7 Å into the GaN from interface 1, the Ga face, (0001), of GaN under SiO₂", "stack": "SiO₂ on the polar faces of GaN", "series": ["water at one passivated site (at H155, a dangling bond on Ga, backed by three N) in a stack of SiO₂ on the polar faces of GaN, by the passivant", "the step X–Cl + H₂O → X–OH + HCl (X is the site's own atom), at the dangling bonds in a stack of SiO₂ on the polar faces of GaN"], "model": "The clean cell has 266 atoms and is 11.5 × 11.5 Å in the plane. It repeats 12 Å of GaN and 13 Å of amorphous SiO₂, with no vacuum. In the plane the GaN has r²SCAN's lattice constant (a = 3.184 Å). The film is one small, fully bonded network of about 2.3 g/cm³, which stands in for the glass. Interface 1 has 12 Ga–O bonds to the film. Interface 2 has seven N–Si and four N–Ga bonds to the film, with four Ga atoms in the film beside it. Both faces' bonding was chosen by counting electrons, to fill every bond and to offset the crystal's polarisation. The cell has one threefold Ga atom and three threefold O atoms. The cell is one of 48 networks that were annealed by switching bonds under a model of springs, with six H atoms on chosen sorts of site. The learned potential PET-MAD relaxed the lowest, and r²SCAN chose among eight for a low energy, a clean gap, a small field in the channel and a usual density. The cell was aged until 47 anneals and pushes with PET-MAD proposed nothing that r²SCAN put 0.01 eV lower. r²SCAN then relaxed its atoms and its period. A real interface has many local structures, and this is only one.", "method": "Plane-wave PAW DFT in our DFT code, with waves that fade out about a cutoff of 510 eV and end at 561, the one k-point (¼, ¼, ¼) and 0.01 eV of Gaussian smearing. A model of springs sketched routes for this step, with its possible partners and the sides from which they meet. A learned potential followed those, and proposed 3 routes. The meta-GGA r²SCAN took a single point at each one's top, and relaxed the ends of the lowest 2, with all atoms free in a fixed lattice. It ran a climbing-image nudged elastic band of five inner images on 1 of them. The screened hybrid HSE06 then relaxed that route's ends and band again. The values in the double range-separated hybrid HISS are single points on HSE06's structures. The values in r²SCAN+rVV10 and the GGA RPBE are single points on r²SCAN's structures. The periodic images of each stage's fitted dipole are removed by this study's own model of layered dielectrics. Every functional's start, top and end were solved with a search for lower electronic states. This is one step at one site of one model, and another mechanism can be lower. The energies have no vibrations, tunnelling or temperature.", "known_errors": "Against 10 measured activation energies of H₂'s reaction with dangling bonds and of the H's loss, with zero-point terms, HSE06 was 0.35 eV off on average (16% of their size). That missed our marks, but beat predicting no change between like cases. The others' mean misses were: HISS 0.36 eV (17%), r²SCAN 0.39 eV (18%). At the Si and Ge of a channel, its barriers counted from H₂ in the gas were on average 0.33 eV too low (21%), and its energies to free an H atom 0.48 eV too high (18%). Some of the measured barriers count from H₂ dissolved in the oxide, which could move that first error by 0.1 eV (6%) either way. Those are all in Si, SiGe, SiC or SiO₂, and no other material's, passivant's or step's energy was checked. In 124 cases, VASP's r²SCAN barrier on the same structures differed by 0.01 eV on average (0.9%). A site alone was relaxed once from the clean stack's structure, with no search for lower forms. ", "conventions": "The reaction energy is the end's less the start's. Each is this route's own local minimum, with the reactants or the products side by side, and their lowest form can lie well under it. Atoms keep their numbers in the clean stack, but for added ones and the site's own H, which follow those, and z runs across the layers. Each near atom is given in one periodic image, so a bond may cross the cell's edge. An IAO charge is an atom's charge in our DFT code's intrinsic atomic orbitals.", "bonds_in_HSE06": {"broken": ["Ga141–Cl267", "Ga144–O154", "O268–H270"], "formed": ["Ga141–O268", "Cl267–H270"]}, "barrier_eV": {"HSE06": 2.05, "HISS": 2.02, "r²SCAN": 2.01, "r²SCAN+rVV10": 2.03, "RPBE": 1.97}, "reverse_barrier_eV": {"HISS": 0.33, "r²SCAN": 0.39, "r²SCAN+rVV10": 0.4, "RPBE": 0.32}, "reaction_energy_eV": {"HSE06": 1.7, "HISS": 1.69, "RPBE": 1.65}, "agreement_of_the_functionals": {"spread_of_the_barrier": "0.08 eV, or 4% of HSE06's barrier", "all_give_the_reaction_energy_one_sign": true}, "paths": {"HSE06": {"distance_along_it_angstrom": [0.0, 1.63, 3.13, 4.76, 6.53, 8.38, 9.77], "uncorrected_energy_eV": [0.0, 0.09, 1.55, 2.06, 1.92, 1.83, 1.7], "lengths_angstrom": {"Ga141–Cl267": [2.19, 2.17, 3.02, 4.44, 5.08, 4.81, 4.77], "Ga141–O268": [4.06, 4.0, 3.84, 3.77, 3.58, 2.29, 1.97], "Ga144–O154": [2.18, 3.16, 3.25, 3.3, 3.23, 3.13, 3.48], "Cl267–H270": [2.61, 2.45, 1.68, 1.33, 1.28, 1.28, 1.29], "O268–H270": [0.99, 0.98, 1.06, 1.67, 2.84, 2.89, 2.36]}}, "r²SCAN": {"distance_along_it_angstrom": [0.0, 2.86, 3.36, 5.49, 8.3, 10.81, 12.74], "uncorrected_energy_eV": [0.0, 0.25, 0.24, 0.13, 2.01, 1.82], "lengths_angstrom": {"Ga141–Cl267": [2.19, 2.15, 2.15, 2.17, 4.43, 4.98, 4.74], "Ga141–O268": [4.06, 3.98, 3.95, 3.99, 3.76, 2.99, 1.98], "Ga144–O154": [2.18, 3.32, 3.42, 3.16, 3.3, 3.07, 3.47], "Cl267–H270": [2.6, 2.9, 2.94, 2.4, 1.34, 1.29, 1.29], "O268–H270": [1.0, 1.01, 1.01, 0.98, 1.67, 2.88, 2.34]}}}, "hydrogen's_vibrations_in_r²SCAN": {"moving_atoms_with_all_others_held": ["H270"], "harmonic_modes_per_cm": {"start": [825, 1228, 3045], "top": [686, 839, 2079], "end": [365, 534, 2795]}, "note": "The top's unstable mode needs atoms that are held here, so it isn't among these, and the top's zero-point term keeps a mode too many.", "zero_point_energy_to_add_eV": {"barrier": {"H": -0.093, "D": -0.066}, "reverse_barrier": {"H": -0.006, "D": -0.004}, "reaction_energy": {"H": -0.087, "D": -0.062}}}, "rates": {"about": "Estimates as (kT/h) exp(−barrier/kT), with any zero-point term above, and with no entropy or tunnelling. They are for atoms that already lie as at that end, so the supply of a reactant isn't in them. A barrier under 0.15 eV has none, nor has a path with no top between its ends, or an end that is held or that lies over a dip. The isotope ratio is from the harmonic partition functions of the modes above. An error of 0.1 eV is a factor of 18 at 125 °C, and of 6 at 400 °C.", "forward at 125 °C": {"log10_per_second": {"HSE06": -11.9, "HISS": -11.5, "r²SCAN": -11.3, "r²SCAN+rVV10": -11.6, "RPBE": -10.8}, "spread_in_decades": 1.1, "rate_over_that_with_D_for_every_moving_H": 2.1}, "forward at 400 °C": {"log10_per_second": {"HSE06": -1.5, "r²SCAN": -1.2, "r²SCAN+rVV10": -1.4, "RPBE": -0.9}, "spread_in_decades": 0.6, "rate_over_that_with_D_for_every_moving_H": 1.4}, "reverse at 125 °C": {"log10_per_second": {"HSE06": 8.6, "HISS": 8.8, "r²SCAN": 8.1, "r²SCAN+rVV10": 7.9, "RPBE": 8.9}, "spread_in_decades": 1.0, "rate_over_that_with_D_for_every_moving_H": 1.2}, "reverse at 400 °C": {"log10_per_second": {"HSE06": 10.6, "HISS": 10.7, "r²SCAN": 10.3, "r²SCAN+rVV10": 10.2, "RPBE": 10.8}, "spread_in_decades": 0.6, "rate_over_that_with_D_for_every_moving_H": 1.1}}, "electrons_in_HSE06": {"gap of GaN, eV": 3.21, "start": {"iao_charges": {"Cl267": -0.24, "O268": -0.66, "H269": 0.39, "H270": 0.4, "Ga141": 0.8}, "localised orbitals over the valence edge of GaN": [{"spin": "both", "filling": 1.0, "largest_shares": {"Cl267": 0.21, "H156": 0.11, "O152": 0.1, "N125": 0.04}}]}, "top": {"iao_charges": {"Cl267": -0.24, "O268": -0.76, "H269": 0.39, "H270": 0.24, "Ga141": 0.98}, "localised orbitals over the valence edge of GaN": [{"eV": -0.06, "spin": "both", "filling": 1.0, "largest_shares": {"Cl267": 0.62}}, {"eV": 0.1, "spin": "both", "filling": 1.0, "largest_shares": {"Cl267": 0.63, "O260": 0.12}}, {"eV": 4.56, "spin": "both", "filling": 0.0, "largest_shares": {"Ga141": 0.26, "Ga144": 0.1, "N123": 0.05, "N125": 0.05}}]}, "end": {"iao_charges": {"Cl267": -0.17, "O268": -0.71, "H270": 0.23}, "localised orbitals over the valence edge of GaN": [{"eV": -0.36, "spin": "both", "filling": 1.0, "largest_shares": {"Cl267": 0.28, "O260": 0.1, "O247": 0.09}}]}}, "ends_in_HSE06": {"start": [{"atom": "Cl267", "bonds_angstrom": {"Ga141": 2.188}}, {"atom": "O268", "bonds_angstrom": {"H270": 0.99, "H269": 1.019, "Ga149": 1.935}, "bond_angles_degrees": [104.8, 112.9, 119.5]}, {"atom": "H269", "bonds_angstrom": {"O268": 1.019}}, {"atom": "H270", "bonds_angstrom": {"O268": 0.99}}, {"atom": "Ga141", "bonds_angstrom": {"N125": 1.92, "N123": 1.935, "N126": 1.937, "Cl267": 2.188}, "bond_angles_degrees": [96.4, 106.6, 107.6, 110.7, 113.5, 121.4]}], "end": [{"atom": "Cl267", "bonds_angstrom": {"H270": 1.285}}, {"atom": "O268", "bonds_angstrom": {"H269": 0.976, "Ga149": 1.968, "Ga141": 1.975}, "bond_angles_degrees": [91.9, 117.0, 120.2]}, {"atom": "H269", "bonds_angstrom": {"O268": 0.976}}, {"atom": "H270", "bonds_angstrom": {"Cl267": 1.285}}, {"atom": "Ga141", "bonds_angstrom": {"N123": 1.918, "N125": 1.942, "N126": 1.954, "O268": 1.975}, "bond_angles_degrees": [79.9, 99.5, 105.7, 107.5, 116.4, 146.3]}]}, "near_atoms_in_HSE06_angstrom": {"start": {"H270": [-1.34, 0.18, -0.39], "Cl267": [1.18, -0.26, -0.91], "O268": [-1.58, 0.79, -1.13], "H269": [-2.56, 1.03], "O260": [-1.55, -1.04, 0.66], "O152": [-0.39, -2.62, -1.25], "O154": [2.45, 2.3, -1.36], "Si201": [-1.65, -2.41, -0.31], "Si178": [2.74, 1.91, 0.24], "Ga149": [0.25, -2.96], "O223": [1.54, 1.92, 1.33], "O219": [3.61, 0.56, 0.42], "Si182": [-2.65, -0.88, 1.84], "N123": [0.02, -3.65], "O259": [2.96, -2.05, 0.8], "Ga141": [1.77, -3.0], "O254": [-3.0, 0.72, 1.99], "Ga142": [1.13, 2.48, -2.84], "O218": [0.78, 0.54, 3.57], "O242": [-1.55, -3.57, 0.79], "Ga148": [-0.4, -2.85, -3.03], "N135": [-0.67, 2.02, -3.52], "O247": [-3.03, -2.27, -1.1], "O226": [-4.03, 1.16], "O241": [-4.02, 1.42], "N126": [2.29, 1.19, -3.68], "O243": [-2.86, 3.56, 0.03], "N133": [-3.05, -0.26, -3.48], "N125": [3.15, -1.8, -3.48], "Ga147": [-4.32, 1.07, -2.8], "Si204": [-4.32, 2.87, -0.24], "Ga144": [3.92, 1.82, -2.91], "Ga111": [2.3, 1.22, -5.57], "Ga110": [3.17, -1.81, -5.44]}, "top, those over 0.1 Å from the start": {"H270": [0.0, 0.0, 0.0], "Cl267": [0.58, 1.01], "O268": [0.75, -1.14], "H269": [-1.7, 0.46, -0.59], "O260": [-2.09, 0.45], "O152": [-0.54, -2.31, -1.28], "O154": [1.65, 2.1, -1.04], "Si201": [-1.84, -2.39], "Si178": [2.49, 1.82, 0.29], "Ga149": [-1.13, 0.27, -2.87], "O223": [1.66, 2.03, 1.66], "O219": [3.24, 0.21], "Si182": [-2.98, -0.83, 1.77], "N123": [0.16, -1.0, -3.61], "O259": [2.98, -2.25, 0.6], "Ga141": [1.92, -0.52, -3.22], "O254": [-3.19, 2.02], "Ga142": [1.1, 2.52, -2.71], "O218": [0.7, 0.62, 3.77], "O247": [-3.2, -2.63, -1.18], "O226": [0.94, -4.08, 1.11], "O241": [-4.1, 1.36], "N126": [2.41, 1.27, -3.57], "N133": [-2.92, -0.29, -3.45], "N125": [3.26, -1.79, -3.5], "Ga147": [-4.17, 1.06, -2.76], "Ga144": [4.18, 1.79, -3.15], "Ga111": [2.39, 1.28, -5.55], "Ga110": [3.28, -1.81, -5.48]}, "end, those over 0.1 Å from the start": {"H270": [0.59, -1.23, 0.39], "Cl267": [0.62, -1.02, 1.65], "O268": [0.43, 0.05, -1.59], "H269": [0.66, 0.82], "O260": [-1.93, -0.92, 0.37], "O152": [-0.48, -2.43], "O154": [1.55, 2.26, -0.93], "Si201": [-1.79, -2.38, -0.37], "Si178": [2.48, 1.85, 0.33], "Ga149": [-1.0, 0.16, -2.94], "O223": [1.68, 1.95, 1.71], "O219": [3.09], "Si182": [-2.88, 1.66], "N123": [-1.14, -3.77], "O259": [2.98, -2.27, 0.52], "O254": [-3.12, 0.83, 1.94], "Ga142": [1.13, 2.53, -2.72], "O218": [0.69, 0.68, 3.87], "O247": [-3.16, -2.62, -1.17], "O226": [0.99, -4.14, 1.11], "N126": [2.39, -3.52], "N133": [-2.87, -0.29, -3.39], "Ga147": [-4.16, 1.04, -2.74], "Ga144": [4.17, 1.77, -3.16]}}, "other_routes_in_r²SCAN": ["Its start relaxed to quite another structure."], "run_times": ["r²SCAN relaxation in our DFT code (266 atoms): 59 s on 16 vCPUs (AMD EPYC).", "r²SCAN single point with a search for lower states in our DFT code, 5 runs (266 to 269 atoms): 187 to 479 s each on 16 vCPUs (AMD EPYC, Intel Xeon).", "sketches of the reaction's routes from a model of springs: 4 s on 2 vCPUs (AMD EPYC).", "searches for saddles and their ends with a learned potential, and not DFT (269 atoms): 120 s on one shared H100.", "r²SCAN single point in our DFT code, 3 runs (269 atoms): 66 to 148 s each on 16 vCPUs (AMD EPYC, Intel Xeon).", "r²SCAN relaxation of a reaction's end in our DFT code, 5 runs (266 to 269 atoms): 100 to 813 s each on 16 vCPUs (AMD EPYC, Intel Xeon).", "r²SCAN elastic band in our DFT code (269 atoms): 3,156 s on 16 vCPUs (Intel Xeon).", "HSE06 relaxation in our DFT code (266 atoms): 371 s on 16 vCPUs (AMD EPYC).", "HSE06 single point with a search for lower states in our DFT code (266 atoms): 41 s on one H200.", "HSE06 relaxation of a reaction's end in our DFT code, 2 runs (269 atoms): 281 to 562 s each on 16 vCPUs (AMD EPYC, Intel Xeon).", "HSE06 elastic band in our DFT code (269 atoms): 5,700 s on 32 vCPUs (AMD EPYC 9755).", "HSE06 single point with a search for lower states in our DFT code, 4 runs (266 to 269 atoms): 808 to 1,059 s each on 32 vCPUs (AMD EPYC, Intel Xeon).", "HSE06 relaxation of a reaction's end in our DFT code (266 atoms): 27 s on one H100.", "HISS single point with a search for lower states in our DFT code, 4 runs (266 to 269 atoms): 825 to 960 s each on 32 vCPUs (AMD EPYC, Intel Xeon).", "HISS single point with a search for lower states in our DFT code (266 atoms): 93 s on one H200.", "RPBE single point with a search for lower states in our DFT code, 5 runs (266 to 269 atoms): 159 to 173 s each on 16 vCPUs (AMD EPYC, Intel Xeon, Intel Xeon 6975P-C).", "r²SCAN+rVV10 single point with a search for lower states in our DFT code, 5 runs (266 to 269 atoms): 177 to 576 s each on 16 vCPUs (AMD EPYC, Intel Xeon).", "r²SCAN displacements of hydrogen in our DFT code, 3 runs (269 atoms): 218 to 285 s each on 16 vCPUs (AMD EPYC)."]}